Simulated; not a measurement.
{"formula": "Ta2NiPt", "space_group": "P4mm", "property": "optical response and colour of a metal", "method": {"name": "r²SCAN", "program": "dft", "known_error": "In our tests on 21 metals, its reflectance near 633 nm missed the measured one by 4 percentage points in the median, but by 19 to 28 in copper, TiN and AuAl₂, and in an earlier test by 38 in VN."}, "notes": ["The spectrum is that of independent particles, without local fields or spin–orbit coupling. The free electrons' damping isn't calculated, but taken as 0.1 eV. The transitions between bands are smeared by 0.1 eV, and their lifetimes, which would smooth peaks and dips, are left out.", "A reflectance is a flat surface's at normal incidence, and the colour is that of its mirror reflection in daylight. They and ε are means over polarisations. The film is free-standing and has that mean ε, and the sunlight is AM1.5G. The sphere is far smaller than the wavelength, and a value for a range is a mean over photon energy.", "The lowest plasmon is taken as the first energy at which ε₁ rises through zero with an ε₂ under 2, or under 5 if that zero is sharp. The strongest peak of energy loss can lie far higher. Over 8 eV ε₁ often grazes zero, so the plasmon can be many eV wide, and another zero could have counted. Its energy hasn't been tested against measurement."], "structure": {"cell": {"a": 3.233, "c": 5.932}, "sites": [["Ta", "1a", 0, 0, 0], ["Ta", "1b", 0.5, 0.5, 0.3032], ["Ni", "1a", 0, 0, 0.5078], ["Pt", "1b", 0.5, 0.5, 0.7609]], "relaxed_in": "r²SCAN", "starting_structure": "a calculated one from the Alexandria database"}, "values": {"unscreened_plasma_energy_of_free_electrons_eV": 4.72, "least_unscreened_plasma_energy_over_polarisations_eV": 3.68, "polarisation_of_plasmon_and_onset": "across c", "lowest_plasmon_eV": 16.28, "interband_onset_eV": null, "reflectance_percent": {"450 nm": 58, "550 nm": 53, "633 nm": 56, "650 nm": 56}, "permittivity_at_633_nm": {"ε1": 6.5, "ε2": 28}, "interband_ε2": {"0.5 eV": 15, "0.75 eV": 27, "1 eV": 34, "1.25 eV": 29, "1.5 eV": 21, "2 eV": 26, "3 eV": 21, "5 eV": 16}, "colour_CIELAB": {"L*": 79, "a*": 1, "b*": -3, "C*": 3}, "sunlight_absorbed_by_an_opaque_piece_percent": 43, "daylight_through_a_10_nm_film_percent": 17, "width_of_hyperbolic_range_eV": 0.0, "absorption_of_a_small_sphere_in_water_um2_per_um3": {"400 to 700 nm": 9.5, "700 to 1350 nm": 4.4}, "mean_interband_ε2_from_800_to_2500_nm": 27}, "ground_state": {"method": "r²SCAN", "program": "dft", "energy_above_hull_meV_per_atom": 24, "magnetic_order": "none"}, "notes_on_the_results": {"notes": ["The free electrons' plasma energy is 4.72 eV (5.2 across c and 3.7 along c). The plasmon is given for light polarised across c, where the crystal conducts best. That polarisation's ε₁ first rises through zero at 0.77 eV, but with an ε₂ of 30 that is too damped to count as a plasmon. The lowest zero that is sharp, or has little loss, is the plasmon at 16.28 eV.", "Up to 8 eV, the mean ε₂ of the transitions between bands has local peaks of 35 at 1.0 eV and 28 at 1.9 eV. For light polarised across c, the ε₂ of the transitions between bands is already over 1 at 0.3 eV, the lowest energy that is looked at, so no onset is given. A clear window, in which it stays under 1 just above the plasmon, is looked for only where the plasmon lies under 5 eV.", "At 633 nm, by axis, ε is 1.8 + 33i across c and 16 + 17i along c. Depending on the polarisation, it reflects 61% across c and 47% along c, a contrast of 14 points.", "Between 0.5 and 5 eV, a small sphere of it in water absorbs with its most prominent peak at 1.44 eV, where its cross-section for each volume is 5.7 μm² per μm³ and ε is 9.0 + 16i for the polarisation that absorbs most. By 5 eV that cross-section has risen further, to 35. The sphere's plasmon needs ε₁ near −3.5 and a small ε₂.", "From 2.49 eV to 3.36 eV, ε₁ is negative for one polarisation and positive for another, and that is the widest of several such stretches. But to count as hyperbolic it has to be larger in size than ε₂ in both, and no such range is 0.05 eV wide. Within that stretch it comes nearest at 2.76 eV, where ε is −6.3 + 21i across c and 14 + 26i along c."]}, "run_times": {"this_property": ["r²SCAN single point with independent-particle optics (4 atoms, 968 k-points, 484-point k-mesh for the optics, 72 bands, k·p interpolation between the k-points): 36 s on 4 vCPUs (AMD EPYC)."]}}